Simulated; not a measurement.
{"formula": "MgIn2TiO6", "space_group": "R3", "property": "second-order optical susceptibility", "method": {"name": "r²SCAN perturbation theory to third order, for the electrons at low frequency with the ions held", "program": "The DFT code, with our own scripts for the figures over directions", "known_error": "In our tests on 17 crystals with gaps over 1.5 eV in r²SCAN, a main entry was typically 15% from the one measured with infrared light and at worst 3 times it, in NaNO₂, and small entries were far rougher."}, "notes": ["The response has local fields but no excitons, and keeps r²SCAN's own gap, which is about 3.4 eV on its k-mesh, though a mesh can miss the band edges.", "d is half of χ⁽²⁾, in Voigt's notation with x along a and z along c. Symmetry, and Kleinman's at low frequency, gives the entries that aren't listed, and all change sign in the inverted crystal.", "A powder's d is Kurtz and Perry's root mean square over orientations, which ignores phase matching. The largest d is a size, without its sign.", "Miller's ratio is the powder's d over the cube of the mean linear susceptibility.", "The remaining notes are on the crystal's structure and ground state.", "In a wide-gap oxide of Ti, V, Nb, Ta, Mo or W, the gap in r²SCAN is typically 0 to 15% below the measured edge of absorption, by our tests."], "values": {"powder_d_pm_per_V": 3.75, "largest_d_with_pump_and_harmonic_polarised_alike_pm_per_V": 5.48, "light_polarised_for_that_d": "at θ = 83° from z and φ = −5° from x", "d_pm_per_V": {"d11": 5.16, "d22": 1.44, "d31": 0.67, "d33": -0.41}, "refractive_indices_for_light_polarised": {"across c": 2.16, "along c": 2.074}, "miller_ratio_pm_per_V": 0.084}, "structure": {"cell": {"a": 5.292, "c": 14.084}, "sites": [["Mg", "3a", 0, 0, 0], ["In", "3a", 0, 0, 0.2188], ["In", "3a", 0, 0, 0.7144], ["Ti", "3a", 0, 0, 0.502], ["O", "9b", 0.0045, 0.3776, 0.772], ["O", "9b", 0.0237, 0.7215, 0.6011]], "relaxed_in": "r²SCAN", "starting_structure": "a calculated one from the Alexandria database"}, "ground_state": {"method": "r²SCAN", "program": "dft", "energy_above_hull_meV_per_atom": 54, "magnetic_order": "none"}, "run_times": {"this_property": ["r²SCAN DFPT Raman tensors and χ⁽²⁾ with their ground state (10 atoms, 3×3×3 k-mesh, 4×4×4 k-mesh for the density and further k-points of its own for the field's response): 34 s on 16 vCPUs (Intel Xeon)."]}}